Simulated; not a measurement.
{"formula": "C10H8Cl2N2OPb", "space_group": "C2", "property": "effective masses", "method": {"name": "r²SCAN+rVV10 without spin–orbit coupling or phonons, as the bare bands' conductivity masses, averaged over each edge's carriers at 300 K", "program": "The DFT code and BoltzTraP2 26.3.1"}, "notes": ["A carrier's mass is the harmonic mean over directions.", "The distance to the next band is the least at one k-point, among the states within 0.1 eV of the edge.", "A density-of-states mass gives the effective density of states at 300 K, and can lie under the conductivity mass where a band isn't parabolic.", "Spin–orbit coupling on its heavy atoms can change the masses markedly.", "Values are capped at 50 mₑ. A heavier mass is only rough, and the interpolation's noise can make it far too light.", "Coordinates of k are in the reciprocal axes of the conventional cell.", "The remaining notes are on the crystal's structure and ground state.", "The gap in r²SCAN+rVV10 is typically 20 to 30% too narrow, by our tests."], "caution": "Some of these results are doubtful; see the notes after them.", "values": {"electron_mass_mₑ": 7.3, "electron_masses_by_direction_mₑ": {"at 10° from [10−1]": 4.0, "along b": 8.8, "at 14° from [101]": 20}, "electron_mass_within_layers_mₑ": 5.6, "electron_density_of_states_mass_mₑ": 4.8, "effective_density_of_conduction_states_at_300_K_per_cm3": 2.6e+20, "conduction_bottom_at": "zone-boundary point k = (1, 0, −0.5)", "distance_to_the_next_conduction_band_eV": 0.03, "hole_mass_mₑ": 13, "hole_masses_by_direction_mₑ": {"along b": 4.3, "at 18° from [10−1]": "over 50", "at 14° from [101]": "over 50"}, "hole_mass_within_layers_mₑ": 8.5, "hole_density_of_states_mass_mₑ": 13, "effective_density_of_valence_states_at_300_K_per_cm3": 1.1e+21, "valence_top_at": "near k = (0, 0.2, 0)", "distance_to_the_next_valence_band_eV": 0.1}, "structure": {"cell": {"a": 16.554, "b": 3.995, "c": 17.797, "beta": 94.62}, "sites": [["N", "4c", 0.1162, 0, 0.4104], ["N", "4c", 0.1688, 0.0052, 0.8957], ["H", "4c", 0.04, 0.7476, 0.332], ["H", "4c", 0.077, 0.1883, 0.8219], ["H", "4c", 0.1186, 0.8704, 0.2252], ["H", "4c", 0.1392, 0.9753, 0.7084], ["H", "4c", 0.1668, 0.0767, 0.1405], ["H", "4c", 0.1992, 0.2623, 0.4799], ["H", "4c", 0.213, 0.911, 0.6208], ["H", "4c", 0.2366, 0.3041, 0.0355], ["Pb", "2a", 0, 0.0919, 0], ["Pb", "2b", 0, 0.8841, 0.5], ["C", "4c", 0.0953, 0.8948, 0.3402], ["C", "4c", 0.1402, -0.0342, 0.2801], ["C", "4c", 0.1331, 0.0477, 0.825], ["C", "4c", 0.1696, 0.9276, 0.7636], ["C", "4c", 0.1846, 0.1777, 0.4224], ["C", "4c", 0.2109, 0.1571, 0.2915], ["C", "4c", 0.2236, 0.2059, 0.1533], ["C", "4c", 0.2334, 0.2603, 0.3655], ["C", "4c", 0.2386, 0.8288, 0.9067], ["C", "4c", 0.2439, 0.7588, 0.7725], ["O", "4c", 0.1385, 0.1428, 0.9538], ["Cl", "4c", 0.0395, 0.5983, 0.1137], ["Cl", "4c", 0.0824, 0.355, 0.595]], "relaxed_in": "r²SCAN+rVV10", "starting_structure": "a measured one from the Crystallography Open Database"}, "ground_state": {"method": "r²SCAN+rVV10", "program": "dft", "energy_above_hull_meV_per_atom": 278, "magnetic_order": "none"}, "notes_on_the_results": {"notes": ["Holes, whose edge lies at a point near k = (0, 0.2, 0): 4.35 mₑ along b, 210 at 18° from [10−1] and 260 at 14° from [101], with a harmonic mean of 12.6. Within the layers the mass runs from 4.35 mₑ along b to 220 along [10−1], with a harmonic mean of 8.53, or 8.00 with the heavier counted as 50. Their density-of-states mass, with all bands and valleys, is 12.6 mₑ. At the edge's own wavevector, the next band lies 0.15 eV lower. Among the states within 0.1 eV of the edge, that vertical distance falls to about 0.10 eV.", "HSE06 puts the valence top near k = (0.47, 0.24, 0.41), so the holes' masses may differ from these."], "on_the_method": {"known_error": "We have no test on bands as narrow as its electrons' and holes', whose masses depend strongly on the functional, and whose real carriers often hop as small polarons."}}, "run_times": {"this_property": ["r²SCAN+rVV10 single point with band energies, 6 runs (48 atoms, 24 k-points): from 10 s (bands at 1 k-point) to 2.7 min (bands at 320 k-points) on 16 vCPUs (AMD EPYC), summing to 6.7 min.", "BoltzTraP2, band interpolation and Boltzmann transport (48 atoms, 4 bands, 160 irreducible k-points): 4 s on 4 vCPUs (AMD EPYC).", "Together these used 1.8 vCPU-hours."]}}